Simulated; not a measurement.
{"formula": "MgFeF4", "space_group": "Cmmm", "property": "relaxed structure and formation energy", "method": {"name": "r²SCAN+U (U = 2.5 eV on Fe)", "program": "dft", "known_error": "On oxides and halides with a U in our tests, it missed measured formation enthalpies by 0.03 eV per atom and volumes by 1% on average. Its competing phases and elements may have used any of our builds. Put on one zero, their energies agreed within 0.13 meV per atom in nine of ten, but about one magnetic run in fifty ended in another state."}, "notes": ["A learned potential took the relaxation's first steps, and DFT finished it. No distortion of lower symmetry was looked for, except any that an order of spins or orbitals brings, so the crystal may be unstable against one.", "The hull is built from a list of measured and predicted phases of these elements, in the same method. Most of those were relaxed by a learned potential and then loosely by DFT, which in a few left the potential's cell as it was.", "The energies of the metals with a U, and of O₂, F₂ and Cl₂, each have a shift that is fitted to measured formation enthalpies.", "In our tests on fluorides of Cr and Co, the method favoured the metal's higher valence by about 0.2 eV per metal atom, which bears on the energy above the hull.", "A label such as F1 counts that element's sites, in the structure's order.", "The formation energy is relative to hcp Mg, Fe's fitted energy and F₂'s fitted energy.", "Its gap is called direct or indirect in the zone of the magnetic cell, which is twice as large as the crystal's primitive cell and folds its bands.", "In our tests on five chlorides and bromides, the gap in r²SCAN with a U was up to 1.5 eV too narrow. We have tested no fluoride, whose gap may be several eV too narrow.", "r²SCAN+U can choose the wrong magnetic order, or give one to a crystal that really has none."], "caution": "Some of these results are doubtful; see the notes after them.", "values": {"formation_energy_eV_per_atom": -3.18, "energy_above_hull_meV_per_atom": 13, "band_gap_eV": 3.26, "gap_is_direct": false, "least_direct_gap_eV": 3.35, "density_g_per_cm3": 3.73, "volume_Å3_per_atom": 11.58, "magnetic_order": "antiferromagnetic", "kind_of_order_is_decided_in_this_method": false, "net_moment_μB_per_formula_unit": 0.0, "dimensions_of_bonding": 3, "is_polar": false, "nearest_neighbours_Å": {"Mg–F": 1.96, "Fe–F": 2.03}, "neighbours": {"Mg": "6 F (2 at 1.96 and 4 at 2.03 Å) [MgF₆ octahedron, angles 78 to 102°]", "Fe": "6 F (2 at 2.03 and 4 at 2.09 Å) [FeF₆ octahedron, angles 82 to 98°]", "F1": "2 Mg at 2.03 Å and 1 Fe at 2.03 Å", "F2": "1 Mg at 1.96 Å and 2 Fe at 2.09 Å"}, "shortest_distances_of_other_pairs_Å": {"Mg–Mg": 3.15, "Fe–Fe": 3.15, "Mg–Fe": 3.66}, "lowest_mixture_of_other_formulas": [{"formula": "FeF2", "space_group": "P4_2/mnm", "share_of_atoms": 0.5, "formation_energy_eV_per_atom": -2.537, "structure_is_from": "the Materials Project"}, {"formula": "MgF2", "space_group": "P4_2/mnm", "share_of_atoms": 0.5, "formation_energy_eV_per_atom": -3.849, "structure_is_from": "the Materials Project"}], "energy_above_that_mixture_meV_per_atom": 13}, "structure": {"cell": {"a": 6.608, "b": 6.663, "c": 3.155}, "sites": [["Mg", "2a", 0, 0, 0], ["Fe", "2c", 0.5, 0, 0.5], ["F", "4h", 0.1928, 0, 0.5], ["F", "4i", 0, 0.2935, 0]], "relaxed_in": "r²SCAN+U (U = 2.5 eV on Fe)", "before_relaxation": {"source": "a calculated one from the Open Quantum Materials Database", "space_group": "Cmmm", "cell": {"a": 6.496, "b": 6.58, "c": 3.005}, "sites": [["Mg", "2a", 0, 0, 0], ["Fe", "2c", 0.5, 0, 0.5], ["F", "4h", 0.1933, 0, 0.5], ["F", "4i", 0, 0.2892, 0]]}}, "notes_on_the_results": {"notes": ["Through its 6 F, Mg shares edges with 2 Mg, and corners with 8 Fe. Through its 6 F, Fe shares edges with 2 Fe, and corners with 8 Mg.", "Another structure of this formula, one from the Materials Project in space group P-1, lies 61 meV per atom above the crystal.", "The magnetic order is undecided, since the lowest states are too close to rank with confidence.", "The gap depends on the order: in r²SCAN+U and on the same k-points, another state, with a net moment of 4.0 μB per formula unit, has a gap that is 0.19 eV narrower.", "Occupations of the d shells' natural orbitals, out of 1 for each spin, with U = 2.5 eV on Fe: Fe, majority 1.00 × 5 and minority 1.00, 0.09, 0.06, 0.03 × 2.", "The electrons with a U may settle in several states, and this is the lowest that a search found in this cell."]}, "run_times": {"relaxation_and_ground_state": ["The learned potential PET-OMat, first guess at the structure, which DFT may not use (6 atoms): 14 s on 4 vCPUs (AMD EPYC).", "r²SCAN+U single point, 16 runs: from 6 s (6 atoms, 128 k-points, light settings) to 17 s (24 atoms, 32 k-points, spin-polarised, light settings) on 4 vCPUs (AMD EPYC), summing to 3.0 min.", "r²SCAN+U single point (12 atoms, 256 k-points, spin-polarised): 10 s on 16 vCPUs (AMD EPYC).", "r²SCAN+U search for the lowest filling of the orbitals, 2 runs (spin-polarised, light settings): 7 s (12 atoms, 18 k-points) and 13 s (6 atoms, 45 k-points) on 4 vCPUs (AMD EPYC).", "r²SCAN+U relaxation (6 atoms, 128 k-points, spin-polarised, 5 steps): 13 s on 4 vCPUs (AMD EPYC).", "r²SCAN+U single point with band energies, 2 runs (12 atoms, 256 k-points, spin-polarised): 11 s (bands at 37 k-points) and 15 s (bands at 147 k-points) on 16 vCPUs (AMD EPYC).", "Together these used 25 vCPU-minutes."]}}